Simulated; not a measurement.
{"formula": "La2Ir3Sn5", "space_group": "Cmc2_1", "property": "electric field gradients and quadrupole couplings", "method": {"name": "r²SCAN", "program": "dft", "known_error": "These runs use's own PAW data, which differ from the ground state's."}, "notes": ["The gradients are for atoms at rest. Vzz is the tensor's principal value of largest size. A coupling is the size of eQVzz/h, for the isotope's tabulated quadrupole moment Q (Stone, IAEA, INDC(NDS)-0833, 2021). A site's number counts its element's sites in the structure's order.", "Spin–orbit coupling is left out, which can move the gradients at and beside Ir and Sn. In our tests it moved some heavy elements' by next to nothing, and Bi's in Bi₂Se₃ by over half."], "caution": "Some of these results are doubtful; see the notes after them.", "structure": {"cell": {"a": 4.527, "b": 26.799, "c": 7.356}, "sites": [["La", "4a", 0, 0.0244, 0], ["La", "4a", 0, 0.3272, 0.0278], ["Ir", "4a", 0, 0.1068, 0.7462], ["Ir", "4a", 0, 0.2766, 0.5353], ["Ir", "4a", 0, 0.4484, 0.7828], ["Sn", "4a", 0, 0.0968, 0.3745], ["Sn", "4a", 0, 0.2059, 0.8264], ["Sn", "4a", 0, 0.2104, 0.2441], ["Sn", "4a", 0, 0.3779, 0.4962], ["Sn", "4a", 0, 0.4508, 0.1627]], "relaxed_in": "r²SCAN", "starting_structure": "a calculated one from the Alexandria database"}, "values": {"sites": {"La1": {"Vzz_1e21_V_per_m2": 6.81, "asymmetry": 0.3, "isotope": "139La", "quadrupole_coupling_size_MHz": 33.9, "highest_NQR_line_MHz": 7.21}, "La2": {"Vzz_1e21_V_per_m2": 8.67, "asymmetry": 0.47, "isotope": "139La", "quadrupole_coupling_size_MHz": 43.2, "highest_NQR_line_MHz": 9.04}, "Ir1": {"Vzz_1e21_V_per_m2": 12.0, "asymmetry": 0.54, "Vzz_axis": "along c (towards a neighbouring Sn)", "isotope": "191Ir", "quadrupole_coupling_size_MHz": 236, "highest_NQR_line_MHz": 124}, "Ir2": {"Vzz_1e21_V_per_m2": 2.06, "asymmetry": 0.38, "Vzz_axis": "towards a neighbouring Sn", "isotope": "191Ir", "quadrupole_coupling_size_MHz": 40.7, "highest_NQR_line_MHz": 20.8}, "Ir3": {"Vzz_1e21_V_per_m2": 7.11, "asymmetry": 0.08, "Vzz_axis": "at 82° to its shortest bond (to Sn)", "isotope": "191Ir", "quadrupole_coupling_size_MHz": 140, "highest_NQR_line_MHz": 70.2}, "Sn1": {"Vzz_1e21_V_per_m2": 22.9, "asymmetry": 0.01}, "Sn2": {"Vzz_1e21_V_per_m2": 8.27, "asymmetry": 0.4}, "Sn3": {"Vzz_1e21_V_per_m2": 12.2, "asymmetry": 0.27}, "Sn4": {"Vzz_1e21_V_per_m2": -15.0, "asymmetry": 0.34}, "Sn5": {"Vzz_1e21_V_per_m2": 4.86, "asymmetry": 0.29}}}, "ground_state": {"method": "r²SCAN", "program": "dft", "energy_above_hull_meV_per_atom": 0, "magnetic_order": "none"}, "notes_on_the_results": {"notes": ["At Ir2, a coarser mesh of k-points changes the gradient by 17%.", "By Löwdin's projections in the DFT code, Ir1's d orbitals hold 8.16 electrons, and dxy + dx²−y² − (dxz + dyz)/2 − dz² is +0.04, with z along the axis of Vzz; Ir2's d orbitals hold 8.20 electrons, and dxy + dx²−y² − (dxz + dyz)/2 − dz² is −0.04, with z along the axis of Vzz; Ir3's d orbitals hold 8.17 electrons, and dxy + dx²−y² − (dxz + dyz)/2 − dz² is +0.05, with z along the axis of Vzz. These counts move charge from anions to cations, so they compare only between sites with like neighbours, and to about 0.03 electron. A positive imbalance makes Vzz more positive, but uneven p orbitals, which aren't counted, often outweigh it.", "The gradient at Ir1, Ir2 and Ir3 is less sure than the known error says.", "At La1, La2, Sn1, Sn2, Sn3, Sn4 and Sn5, a coarser mesh of k-points may change the gradient by up to a quarter, or by 0.04 × 10²¹ V/m² where it is small.", "The remaining notes are on the crystal's structure and ground state.", "Learned potentials relaxed some other structures of this formula and put them higher, and DFT didn't calculate them, so one may still be lower."]}, "run_times": {"this_property": ["r²SCAN single point with electric field gradients (20 atoms, 450 k-points): 5.3 min on 16 vCPUs (Intel Xeon).", "r²SCAN single point with electric field gradients on a coarser k-mesh as a check (20 atoms, 288 k-points): 5.8 min on 4 vCPUs (Intel Xeon).", "r²SCAN single point (20 atoms, 288 k-points): 96 s on 16 vCPUs (Intel Xeon).", "Together these used 2.2 vCPU-hours."]}}